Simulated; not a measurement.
{"formula": "AgSb2F12", "space_group": "P-1", "property": "infrared spectrum", "method": {"name": "r²SCAN+rVV10, from the harmonic vibrations at Γ and the Born charges, with those charges from Berry phases, and with the electronic permittivity in HSE06", "program": "dft", "known_error": "In our tests of r²SCAN on 200 measured infrared and Raman lines of 41 crystals, half of the frequencies were within 1.6% and nine in ten within 7%, soft ones worst, but no intensity was compared with a measurement; none of those tests was on a magnet."}, "notes": ["In our tests HSE06's electronic permittivity was 5% below the measured one in MnO, and 7 to 25% below PBEsol+U's in four oxides.", "By symmetry, the optical modes are 21Ag, seen in Raman spectra alone; and 21Au, seen in infrared spectra alone.", "The lines are at their harmonic, transverse frequencies. Stability away from Γ wasn't calculated. Intensities are areas, averaged over directions and for a mole of the formula as it's written. A relative one has the largest as 100, and is null where symmetry forbids the line. Only the main shares of the kinetic energy are given. A line with no motion named may still stretch bonds.", "The values leave out spin–orbit coupling.", "The remaining notes are on the crystal's structure and ground state.", "Without a U, the gap in r²SCAN+rVV10 of a compound with moments on an open d shell can be several times too narrow.", "r²SCAN+rVV10 can choose the wrong magnetic order, or give one to a crystal that really has none."], "caution": "The crystal's structure or ground state is in some doubt; see the notes after the results.", "structure": {"cell": {"a": 5.01, "b": 5.343, "c": 8.515, "alpha": 76.81, "beta": 89.74, "gamma": 68.05}, "sites": [["Ag", "1a", 0, 0, 0], ["Sb", "2i", 0.2392, 0.5262, 0.7273], ["F", "2i", 0.1507, 0.2515, 0.2742], ["F", "2i", 0.1736, 0.2762, 0.6274], ["F", "2i", 0.1991, 0.2896, 0.9352], ["F", "2i", 0.3068, 0.7428, 0.8704], ["F", "2i", 0.3091, 0.7527, 0.546], ["F", "2i", 0.3623, 0.6954, 0.2214]], "relaxed_in": "r²SCAN+rVV10", "starting_structure": "a measured one from the Crystallography Open Database"}, "values": {"infrared_active_lines": 21, "strongest_line_cm-1": 472, "its_intensity_km_per_mol": 466, "total_intensity_km_per_mol": 3048, "highest_polar_longitudinal_frequency_cm-1": 721, "lines": [{"frequency_cm-1": 61, "symmetry": "Ag", "relative_intensity": null, "raman_active": true, "kinetic_energy": "F 55%, Sb 45%", "motion": "shifts SbF₆ groups"}, {"frequency_cm-1": 71, "symmetry": "Ag", "relative_intensity": null, "raman_active": true, "kinetic_energy": "Sb 52%, F 48%", "motion": "shifts SbF₆ groups"}, {"frequency_cm-1": 72, "symmetry": "Au", "relative_intensity": 2, "raman_active": false, "kinetic_energy": "F 74%, Ag 24%", "motion": "turns SbF₆ groups"}, {"frequency_cm-1": 86, "symmetry": "Ag", "relative_intensity": null, "raman_active": true, "kinetic_energy": "F 53%, Sb 47%", "motion": "shifts SbF₆ groups"}, {"frequency_cm-1": 90, "symmetry": "Au", "relative_intensity": 2, "raman_active": false, "kinetic_energy": "F 74%, Ag 23%", "motion": "turns SbF₆ groups"}, {"frequency_cm-1": 102, "symmetry": "Ag", "relative_intensity": null, "raman_active": true, "kinetic_energy": "F 96%", "motion": "turns SbF₆ groups"}, {"frequency_cm-1": 104, "symmetry": "Au", "relative_intensity": 1, "raman_active": false, "kinetic_energy": "F 83%, Ag 15%", "motion": "turns SbF₆ groups"}, {"frequency_cm-1": 116, "symmetry": "Ag", "relative_intensity": null, "raman_active": true, "kinetic_energy": "F 95%", "motion": "turns SbF₆ groups"}, {"frequency_cm-1": 120, "symmetry": "Au", "relative_intensity": 8, "raman_active": false, "kinetic_energy": "Ag 56%, F 38%"}, {"frequency_cm-1": 152, "symmetry": "Au", "relative_intensity": 7, "raman_active": false, "kinetic_energy": "F 74%, Ag 24%", "motion": "bends SbF₆ groups"}, {"frequency_cm-1": 155, "symmetry": "Ag", "relative_intensity": null, "raman_active": true, "kinetic_energy": "F 92%", "motion": "turns SbF₆ groups"}, {"frequency_cm-1": 160, "symmetry": "Au", "relative_intensity": 11, "raman_active": false, "kinetic_energy": "F 75%, Ag 23%", "motion": "bends SbF₆ groups"}, {"frequency_cm-1": 178, "symmetry": "Ag", "relative_intensity": null, "raman_active": true, "kinetic_energy": "F 98%", "motion": "bends SbF₆ groups"}, {"frequency_cm-1": 179, "symmetry": "Au", "relative_intensity": 5, "raman_active": false, "kinetic_energy": "F 84%", "motion": "bends SbF₆ groups"}, {"frequency_cm-1": 189, "symmetry": "Ag", "relative_intensity": null, "raman_active": true, "kinetic_energy": "F 99%", "motion": "bends SbF₆ groups"}, {"frequency_cm-1": 200, "symmetry": "Au", "relative_intensity": 15, "raman_active": false, "kinetic_energy": "F 69%, Sb 17%", "motion": "bends SbF₆ groups"}, {"frequency_cm-1": 204, "symmetry": "Ag", "relative_intensity": null, "raman_active": true, "kinetic_energy": "F 90%", "motion": "bends SbF₆ groups"}, {"frequency_cm-1": 229, "symmetry": "Au", "relative_intensity": 15, "raman_active": false, "kinetic_energy": "F 88%", "motion": "bends SbF₆ groups"}, {"frequency_cm-1": 240, "symmetry": "Au", "relative_intensity": 45, "raman_active": false, "kinetic_energy": "F 70%, Sb 25%", "motion": "bends SbF₆ groups"}, {"frequency_cm-1": 242, "symmetry": "Ag", "relative_intensity": null, "raman_active": true, "kinetic_energy": "F 73%, Sb 27%", "motion": "bends SbF₆ groups"}, {"frequency_cm-1": 248, "symmetry": "Au", "relative_intensity": 45, "raman_active": false, "kinetic_energy": "F 60%, Sb 34%", "motion": "bends SbF₆ groups"}, {"frequency_cm-1": 256, "symmetry": "Au", "relative_intensity": 29, "raman_active": false, "kinetic_energy": "F 86%", "motion": "bends SbF₆ groups"}, {"frequency_cm-1": 267, "symmetry": "Ag", "relative_intensity": null, "raman_active": true, "kinetic_energy": "F 87%", "motion": "bends SbF₆ groups"}, {"frequency_cm-1": 271, "symmetry": "Au", "relative_intensity": 4, "raman_active": false, "kinetic_energy": "F 98%", "motion": "bends SbF₆ groups"}, {"frequency_cm-1": 273, "symmetry": "Ag", "relative_intensity": null, "raman_active": true, "kinetic_energy": "F 94%", "motion": "bends SbF₆ groups"}, {"frequency_cm-1": 286, "symmetry": "Ag", "relative_intensity": null, "raman_active": true, "kinetic_energy": "F 98%", "motion": "bends SbF₆ groups"}, {"frequency_cm-1": 318, "symmetry": "Ag", "relative_intensity": null, "raman_active": true, "kinetic_energy": "F 92%", "motion": "bends SbF₆ groups"}, {"frequency_cm-1": 340, "symmetry": "Ag", "relative_intensity": null, "raman_active": true, "kinetic_energy": "F 89%", "motion": "bends SbF₆ groups"}, {"frequency_cm-1": 347, "symmetry": "Au", "relative_intensity": 20, "raman_active": false, "kinetic_energy": "F 79%", "motion": "bends SbF₆ groups"}, {"frequency_cm-1": 363, "symmetry": "Au", "relative_intensity": 18, "raman_active": false, "kinetic_energy": "F 84%", "motion": "bends SbF₆ groups"}, {"frequency_cm-1": 422, "symmetry": "Ag", "relative_intensity": null, "raman_active": true, "kinetic_energy": "F 98%", "motion": "stretches Sb–F antisymmetrically"}, {"frequency_cm-1": 472, "symmetry": "Au", "relative_intensity": 100, "raman_active": false, "kinetic_energy": "F 97%", "motion": "stretches Sb–F antisymmetrically"}, {"frequency_cm-1": 524, "symmetry": "Ag", "relative_intensity": null, "raman_active": true, "kinetic_energy": "F 97%", "motion": "stretches Sb–F antisymmetrically"}, {"frequency_cm-1": 525, "symmetry": "Au", "relative_intensity": 73, "raman_active": false, "kinetic_energy": "F 96%", "motion": "stretches Sb–F antisymmetrically"}, {"frequency_cm-1": 610, "symmetry": "Au", "relative_intensity": 50, "raman_active": false, "kinetic_energy": "F 94%", "motion": "stretches Sb–F"}, {"frequency_cm-1": 627, "symmetry": "Ag", "relative_intensity": null, "raman_active": true, "kinetic_energy": "F 96%", "motion": "stretches Sb–F"}, {"frequency_cm-1": 668, "symmetry": "Au", "relative_intensity": 65, "raman_active": false, "kinetic_energy": "F 86%", "motion": "stretches Sb–F"}, {"frequency_cm-1": 669, "symmetry": "Ag", "relative_intensity": null, "raman_active": true, "kinetic_energy": "F 81%, Sb 19%", "motion": "stretches Sb–F antisymmetrically"}, {"frequency_cm-1": 674, "symmetry": "Ag", "relative_intensity": null, "raman_active": true, "kinetic_energy": "F 85%, Sb 15%", "motion": "stretches Sb–F antisymmetrically"}, {"frequency_cm-1": 674, "symmetry": "Au", "relative_intensity": 76, "raman_active": false, "kinetic_energy": "F 84%, Sb 16%", "motion": "stretches Sb–F antisymmetrically"}, {"frequency_cm-1": 690, "symmetry": "Au", "relative_intensity": 63, "raman_active": false, "kinetic_energy": "F 86%", "motion": "stretches Sb–F antisymmetrically"}, {"frequency_cm-1": 700, "symmetry": "Ag", "relative_intensity": null, "raman_active": true, "kinetic_energy": "F 84%, Sb 16%", "motion": "stretches Sb–F antisymmetrically"}]}, "ground_state": {"method": "r²SCAN+rVV10", "program": "dft", "energy_above_hull_meV_per_atom": 0, "magnetic_order": "antiferromagnetic", "kind_of_order_is_decided_in_this_method": false}, "notes_on_the_results": {"notes": ["The Born charges, as means over directions and each element's atoms, are 2.31 for Ag, 4.35 for Sb and −0.92 for F.", "The remaining notes are on the crystal's structure and ground state.", "Its volume ends 7% smaller than in the measured structure from which it began. The calculation leaves out thermal and zero-point expansion.", "The magnetic order is undecided, since the lowest states are too close to rank with confidence.", "The gap depends on the order: in r²SCAN+rVV10 and on the same k-points, another state, with a net moment of 1.0 μB per formula unit, has a gap that is 0.10 eV narrower."]}, "run_times": {"this_property": ["r²SCAN+rVV10 finite-difference Γ-point phonons with their ground state (30 atoms, 60 k-points, spin-polarised): 1.8 h on 16 vCPUs (AMD EPYC).", "r²SCAN+rVV10 single point with Berry-phase polarisation, 46 runs (30 atoms, 175 k-points, spin-polarised): 5.0 to 10 min each on 16 vCPUs, summing to 5.6 h.", "HSE06 single point (30 atoms, 24 k-points, spin-polarised): 66 s on 16 vCPUs (AMD EPYC).", "HSE06 DFPT permittivity and Born charges with their ground state (30 atoms, 24 k-points, spin-polarised): 26 min on 32 vCPUs (AMD EPYC).", "Together these used 133 vCPU-hours."]}}